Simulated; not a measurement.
{"formula": "TbAuGe", "space_group": "P6_3mc", "property": "optical response and colour of a metal", "method": {"name": "r²SCAN", "program": "our DFT code", "known_error": "In our tests on 21 metals, its reflectance near 633 nm missed the measured one by 4 percentage points in the median, but by 19 to 28 in copper, TiN and AuAl₂, and in an earlier test by 38 in VN."}, "notes": ["The spectrum is that of independent particles, without local fields or spin–orbit coupling. The free electrons' damping isn't calculated, but taken as 0.1 eV. The transitions between bands are smeared by 0.1 eV, and their lifetimes, which would smooth peaks and dips, are left out.", "A reflectance is a flat surface's at normal incidence, and the colour is that of its mirror reflection in daylight. They and ε are means over polarisations. The film is free-standing and has that mean ε, and the sunlight is AM1.5G. The sphere is far smaller than the wavelength, and a value for a range is a mean over photon energy.", "r²SCAN puts the filled d bands of Au too high, so any transitions from them begin too low, in a true metal by some tenths of an eV. The 4f electrons of Tb are held in the core, so every transition from or to them is missing.", "The remaining notes are on the crystal's structure and ground state.", "Tb is calculated as trivalent, with its 4f electrons held in the core, so their moment and levels are left out. Its PAW file is pslibrary's, regenerated with an added f projector that was set by agreement with VASP.", "The ground state's values with spin–orbit coupling are our DFT code's without it, plus the changes that VASP finds in r²SCAN, since our DFT code can't add it with our PAW files that hold 4f electrons in the core."], "caution": "Some of these results are doubtful; see the notes after them.", "values": {"unscreened_plasma_energy_of_free_electrons_eV": null, "polarisation_of_plasmon_and_onset": "none, as they are those of the mean ε", "lowest_plasmon_eV": null, "interband_onset_eV": null, "reflectance_percent": {"450 nm": 58, "550 nm": 65, "633 nm": 61, "650 nm": 60}, "permittivity_at_633_nm": {"ε1": 20, "ε2": 42}, "interband_ε2": {"0.5 eV": 14, "0.75 eV": 12, "1 eV": 11, "1.25 eV": 13, "1.5 eV": 18, "2 eV": 43, "3 eV": 12, "5 eV": 9.0}, "colour_CIELAB": {"L*": 84, "a*": -4, "b*": 5, "C*": 7}, "sunlight_absorbed_by_an_opaque_piece_percent": 46, "daylight_through_a_10_nm_film_percent": 11, "width_of_hyperbolic_range_eV": 0.0, "absorption_of_a_small_sphere_in_water_um2_per_um3": {"400 to 700 nm": 12, "700 to 1350 nm": 1.8}, "mean_interband_ε2_from_800_to_2500_nm": 13}, "structure": {"cell": {"a": 4.429, "c": 7.402}, "sites": [["Tb", "2a", 0, 0, 0], ["Au", "2b", "1/3", "2/3", 0.215], ["Ge", "2b", "1/3", "2/3", 0.791]], "relaxed_in": "r²SCAN", "starting_structure": "a calculated one from the Materials Project"}, "ground_state": {"method": "r²SCAN", "program": "our DFT code", "energy_above_hull_meV_per_atom": 0, "magnetic_order_without_4f_moments": "none"}, "notes_on_the_results": {"notes": ["In this method it is a semimetal, whose few free carriers depend on how the Fermi level is smeared. Their plasma energy comes out about 1.3 eV (1.4 across c and 0.8 along c), which is too rough to count as a value, and the plasmon gets none either.", "Up to 8 eV, the mean ε₂ of the transitions between bands has local peaks of 15 at 0.6 eV and 43 at 2.0 eV. It is already over 1 at 0.3 eV, the lowest energy that is looked at, so no onset is given.", "At 633 nm, depending on the polarisation, it reflects 58% across c and 65% along c, a contrast of 7 points.", "The absorption of a small sphere of it in water has no strong, clear peak between 0.5 and 5 eV, but rises to 58 μm² per μm³ by 5 eV. The sphere's plasmon needs ε₁ near −3.5 and a small ε₂.", "From 2.93 eV to 4.28 eV, ε₁ is negative for one polarisation and positive for another, and that is the widest of several such stretches. But to count as hyperbolic it has to be larger in size than ε₂ in both, and no such range is 0.05 eV wide. Within that stretch it comes nearest at 3.39 eV, where ε is 2.8 + 13i across c and −1.5 + 7.0i along c."]}, "run_times": {"this_property": ["Our DFT code, r²SCAN single point with independent-particle optics (6 atoms, 600 k-points, 47 empty bands): 22 min on 4 vCPUs (AMD EPYC)."]}}